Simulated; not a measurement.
{"formula": "MnPtS4", "space_group": "C2/m", "property": "relaxed structure and formation energy", "method": {"name": "r²SCAN+rVV10", "program": "dft", "known_error": "On layered crystals in our tests, it missed measured formation enthalpies by 0.08 eV per atom and volumes by 1.9% on average. Its competing phases and elements may have used any of our builds. Put on one zero, their energies agreed within 0.13 meV per atom in nine of ten, but about one magnetic run in fifty ended in another state."}, "notes": ["A learned potential took the relaxation's first steps, and DFT finished it. No distortion of lower symmetry was looked for, except any that an order of spins or orbitals brings, so the crystal may be unstable against one.", "The values with spin–orbit coupling rest on a further run, with no atom moved and the spins started along c. All the others leave it out.", "The hull is built from a list of measured and predicted phases of these elements, in the same method. Most of those were relaxed by a learned potential and then loosely by DFT, which in a few left the potential's cell as it was.", "In our tests the cohesive energies of 22 transition metals missed by 0.4 eV per atom on average, and a compound carries its elements' errors in proportion.", "A label such as S1 counts that element's sites, in the structure's order.", "Our list of phases has no other structure of this formula, so none was compared.", "Its gap is called direct or indirect in the zone of the magnetic cell, which is twice as large as the crystal's primitive cell and folds its bands.", "Without a U, the gap in r²SCAN+rVV10 of a compound with moments on an open d shell can be several times too narrow.", "r²SCAN+rVV10 can choose the wrong magnetic order, or give one to a crystal that really has none."], "structure": {"cell": {"a": 12.449, "b": 3.458, "c": 5.957, "beta": 118.3}, "sites": [["Mn", "2a", 0, 0, 0], ["Pt", "2d", 0, 0.5, 0.5], ["S", "4i", 0.117, 0, 0.4457], ["S", "4i", 0.3829, 0, 0.0453]], "relaxed_in": "r²SCAN+rVV10", "before_relaxation": {"source": "a calculated one from the Alexandria database", "space_group": "C2/m", "cell": {"a": 13.435, "b": 3.484, "c": 5.995, "beta": 114.88}, "sites": [["Mn", "2a", 0, 0, 0], ["Pt", "2d", 0, 0.5, 0.5], ["S", "4i", 0.1054, 0, 0.4281], ["S", "4i", 0.3948, 0, 0.0611]]}}, "values": {"formation_energy_eV_per_atom": -0.594, "energy_above_hull_meV_per_atom": 28, "cohesive_energy_eV_per_atom": 4.24, "band_gap_eV": 0.67, "gap_is_direct": true, "least_direct_gap_eV": 0.67, "density_g_per_cm3": 5.56, "volume_Å3_per_atom": 18.82, "magnetic_order": "antiferromagnetic", "kind_of_order_is_decided_in_this_method": true, "net_moment_μB_per_formula_unit": 0.0, "formation_energy_with_spin_orbit_eV_per_atom": -0.596, "band_gap_with_spin_orbit_eV": 0.67, "dimensions_of_bonding": 2, "is_polar": false, "nearest_neighbours_Å": {"Mn–S": 2.35, "Pt–S": 2.38}, "neighbours": {"Mn": "6 S (2 at 2.35 and 4 at 2.36 Å) [MnS₆ octahedron, angles 86 to 94°]", "Pt": "6 S (4 at 2.38 and 2 at 2.39 Å) [PtS₆ octahedron, angles 86 to 94°]", "S1": "1 Mn at 2.35 Å and 2 Pt at 2.38 Å", "S2": "2 Mn at 2.36 Å and 1 Pt at 2.39 Å"}, "shortest_distances_of_other_pairs_Å": {"Mn–Pt": 3.44, "Mn–Mn": 3.46, "Pt–Pt": 3.46}, "lowest_mixture_of_other_formulas": [{"formula": "MnS2", "space_group": "P-3m1", "share_of_atoms": 0.5, "formation_energy_eV_per_atom": -0.8, "structure_is_by_analogy": true}, {"formula": "PtS2", "space_group": "P-3m1", "share_of_atoms": 0.5, "formation_energy_eV_per_atom": -0.444, "structure_is_from": "the Materials Project"}], "energy_above_that_mixture_meV_per_atom": 28}, "notes_on_the_results": {"notes": ["Through its 6 S, Mn shares edges with 2 Mn and 4 Pt. Through its 6 S, Pt shares edges with 4 Mn and 2 Pt.", "The strongest bonds, judged by their lengths, form layers, and the shortest contact between those is S–S at 3.51 Å.", "The formation energy is relative to antiferromagnetic δ-Mn (lower in r²SCAN+rVV10 than its usual form), fcc Pt and orthorhombic S₈."]}, "run_times": {"relaxation_and_ground_state": ["The learned potential PET-OMat, first guess at the structure, which DFT may not use (6 atoms): 9 s on 4 vCPUs (AMD EPYC).", "r²SCAN+rVV10 single point, 6 runs (6 atoms, spin-polarised): from 9 s (200 k-points, light settings) to 15 s (240 k-points, light settings) on 4 vCPUs (AMD EPYC), summing to 76 s.", "r²SCAN+rVV10 single point, 13 runs (spin-polarised): from 7 s (12 atoms, 120 k-points, light settings) to 16 s (12 atoms, 192 k-points, light settings) on 16 vCPUs (AMD EPYC), summing to 2.2 min.", "r²SCAN+rVV10 relaxation, 4 runs (spin-polarised): from 11 s (6 atoms, 135 k-points, 8 steps) to 17 s (12 atoms, 225 k-points, 4 steps) on 16 vCPUs (AMD EPYC), summing to 54 s.", "r²SCAN+rVV10 single point with band energies, 4 runs (12 atoms, spin-polarised): from 9 s (54 k-points, bands at 12 k-points) to 29 s (225 k-points, bands at 207 k-points) on 16 vCPUs (AMD EPYC), summing to 76 s.", "r²SCAN+rVV10+SOC single point with band energies (12 atoms, 54 k-points, bands at 12 k-points): 59 s on 16 vCPUs (AMD EPYC).", "Together these used 92 vCPU-minutes."]}}